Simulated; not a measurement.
{"series": "Trapped holes in amorphous In–Ga–Zn oxides in which Zn is 1/2 of the cations", "what_changes": "how much of the rest is Ga, in place of In, and the rate of cooling where the members' names differ in it", "about": "These values are gathered from the members' own records, and the series may have further members that aren't given here. A pair of members is compared in the methods that have both. The methods disagree on it if two put it in opposite orders, each by more than any stated margin, and it's otherwise too close to tell if one is within that margin. Signs are counted likewise. A percentage is null where the mean size is within the margin. Agreement between methods doesn't show that they're right.", "quantities": [{"quantity": "the mean over sites of the level (+2/0) from the conduction edge, in eV", "methods_and_checks": ["Plane-wave PAW DFT in our DFT code, in periodic amorphous cells of about 72 metal atoms that a learned potential quenched and r²SCAN relaxed. r²SCAN found the structures, and the hybrids are single points there. DD-PBE0 has 1/ε∞ of exact exchange, and HISS is a double range-separated hybrid. Each site is an O that was chosen for having the largest share of its cell's highest filled level in r²SCAN. \"HSE06, relaxed\" is no single point, but has each structure converged again in HSE06. At each charge DFT relaxed starting structures about the site. Where a first round of those gave a form of the wanted sort, with an even number of electrons, a learned potential proposed more. The lowest form of that sort was taken, which needn't be the lowest in the cell. Where hops were searched, it then settled, step by step, into any lower minimum that it reaches with its charge kept, either over less than 0.2 eV or, if that minimum is no hop away, by a way no higher than its lowest hop. The film wasn't annealed about it. No atom comes or goes, and charge 0 is the perfect film. At +2 two O are bonded, as a peroxide. The first starts lay within about 3.5 Å of the chosen O, and were followed wherever they relaxed to. At +1 one hole is trapped, within 4.2 Å of the chosen O, and may lie on other atoms. A single hole counts as trapped if two atoms have at least 0.45 of its spin in r²SCAN, by Hirshfeld's moments. r²SCAN tends to spread a hole, and to distort the film too little about it. It may find none where a hybrid would, and the hybrids' single points may bind one too weakly. That, or a missed form, would make the correlation energy U too low. So a hole was also relaxed in HSE06 directly, with the metals pushed back from one O near the defect, and the spin set there. It began from r²SCAN's lowest minimum, or from the form with no hole, and r²SCAN's starts may include its result. In \"HSE06, relaxed\", levels and comparisons between sites take the lower of the two forms, unless that hole went over 4.2 Å away. Where it's over 0.1 eV the lower, those comparisons leave out the other methods' values that involve this charge, as a film's means always do. They leave out those values in every method where HSE06's hole didn't stay at the defect, and r²SCAN's lies over 0.2 eV above one that spread or went elsewhere. A formation energy has the Fermi level at the same method's conduction edge and has Kumagai and Oba's correction for a charge's images. A level (q/q′) is the Fermi level at which those charges' lowest forms tie. Unless they say otherwise, levels are counted from the same method's conduction edge in the perfect cell, with its atoms at rest, so a positive one is in the band. The valence edge is that cell's highest filled level, and a level under it means that the holes would rather be in the band. Two charges' forms may lie at different places, and what is calculated from both then includes the energy of that move. A site that has no such form, as one that traps nothing, has no value. Two sites that lead to one form count once. The methods share their sites, so they can agree on a difference that is only the sites' scatter. At 30 sites of ten such defects in three compositions, r²SCAN's search was repeated with up to twice the starts and other random shakes. Of their 55 forms, 51 kept their energy within 0.05 eV. The other four differed by 0.3 to 0.5 eV (20 to 35% of r²SCAN's mean gap), two each way, so a search can miss a lower form. In cells four times as large, relaxed again in r²SCAN at the lower cutoff and with no new search, 55 formation energies moved by 0.13 eV, and 39 levels by 0.12 (root mean squares; both about 9% of that gap). Those of charged added O, of two holes and of two trapped electrons moved by up to 0.5. One lone hole spread further there. At the same structures, 16 r²SCAN levels differed in VASP by 0.04 eV, and 47 formation energies by 0.08 (root mean squares; 3 and 6% of that gap). From each method's conduction edge, 27 two-electron levels of added O, and of N, F or Cl in an O's place, lay on average 0.60 eV higher in r²SCAN than in the RPA with G₀W₀'s edge, and 0.42 higher in HSE06 (20 and 14% of G₀W₀'s gap). DD-PBE0's and HISS's differed from the RPA's by 2 and 4% of it (root mean squares). No energy or level of this defect in an amorphous film was compared with a measurement, so those and their trends with composition are unchecked. We found no sound measured energy of a peroxide of In, Ga or Zn. In crystals, the enthalpies of making Li₂O₂, SrO₂ and BaO₂ from their metals' oxides and O₂ were compared with measured ones, at 298 K and with r²SCAN's harmonic modes. HSE06's were too high by 0.29 eV for each added O (a root mean square; 49% of their size), which misses our bar of 0.2 eV, DD-PBE0's by 49%, HISS's by 41% and r²SCAN's by 27%. HSE06's changes between metals were off by 17% of the measured changes, within our bar of 50%. In crystalline β-Ga₂O₃ a spin resonance is put down to a hole that traps itself on one O, though that is disputed. r²SCAN's search found none there, which is a miss. HSE06's direct relaxation was added after that, and so doesn't count, but traps one, with its level 0.14 eV (3% of the gap) over the valence edge. HSE06's gap of amorphous InGaZnO₄ is 21% under measured ones, and DD-PBE0's and HISS's are 8 to 9% over."], "members": [{"member": "In:Ga:Zn = 1:0:1, cooled at 10 K/ps", "note": "Over 6 of 7 sites, with a standard error of about 0.10.", "r²SCAN": -1.01, "HSE06": -1.15, "DD-PBE0": -1.45, "HISS": -1.61, "HSE06, relaxed": -1.18}, {"member": "In:Ga:Zn = 5:1:6, cooled at 10 K/ps", "note": "Over 7 of 7 sites, with a standard error of about 0.05.", "r²SCAN": -1.26, "HSE06": -1.4, "DD-PBE0": -1.73, "HISS": -1.83, "HSE06, relaxed": -1.43}, {"member": "In:Ga:Zn = 2:1:3, cooled at 10 K/ps", "note": "Over 7 of 7 sites, with a standard error of about 0.07.", "r²SCAN": -1.24, "HSE06": -1.41, "DD-PBE0": -1.76, "HISS": -1.86, "HSE06, relaxed": -1.43}, {"member": "In:Ga:Zn = 1:1:2, cooled at 30 K/ps", "note": "Over 8 of 8 sites, with a standard error of about 0.04.", "r²SCAN": -1.59, "HSE06": -1.81, "DD-PBE0": -2.24, "HISS": -2.28, "HSE06, relaxed": -1.83}, {"member": "In:Ga:Zn = 0:1:1, cooled at 10 K/ps", "note": "Over 8 of 8 sites, with a standard error of about 0.08.", "r²SCAN": -1.95, "HSE06": -2.21, "DD-PBE0": -2.76, "HISS": -2.67, "HSE06, relaxed": -2.22}], "agreement": {"margin": 0.15, "all methods": {"on_each_member's_sign": {"agree": 5, "disagree": 0}, "on_each_pair's_order": {"agree": 9, "disagree": 0, "too_close_to_tell": 1}}, "HSE06 against r²SCAN": {"on_each_member's_sign": {"agree": 5, "disagree": 0}, "on_each_pair's_order": {"agree": 9, "disagree": 0, "too_close_to_tell": 1}, "mean_difference": -0.186, "mean_absolute_difference_as_percent_of_the_mean_size": 13.2, "mean_absolute_difference_in_changes_between_members_as_percent_of_their_mean_size": 14.3}, "DD-PBE0 against r²SCAN": {"on_each_member's_sign": {"agree": 5, "disagree": 0}, "on_each_pair's_order": {"agree": 9, "disagree": 0, "too_close_to_tell": 1}, "mean_difference": -0.578, "mean_absolute_difference_as_percent_of_the_mean_size": 41.0, "mean_absolute_difference_in_changes_between_members_as_percent_of_their_mean_size": 41.3}, "HISS against r²SCAN": {"on_each_member's_sign": {"agree": 5, "disagree": 0}, "on_each_pair's_order": {"agree": 9, "disagree": 0, "too_close_to_tell": 1}, "mean_difference": -0.64, "mean_absolute_difference_as_percent_of_the_mean_size": 45.4, "mean_absolute_difference_in_changes_between_members_as_percent_of_their_mean_size": 17.5}, "HSE06, relaxed against r²SCAN": {"on_each_member's_sign": {"agree": 5, "disagree": 0}, "on_each_pair's_order": {"agree": 9, "disagree": 0, "too_close_to_tell": 1}, "mean_difference": -0.208, "mean_absolute_difference_as_percent_of_the_mean_size": 14.8, "mean_absolute_difference_in_changes_between_members_as_percent_of_their_mean_size": 12.1}}}, {"quantity": "the mean over sites of the level (+2/+1) from the conduction edge, in eV", "methods_and_checks": ["Plane-wave PAW DFT in our DFT code, in periodic amorphous cells of about 72 metal atoms that a learned potential quenched and r²SCAN relaxed. r²SCAN found the structures, and the hybrids are single points there. DD-PBE0 has 1/ε∞ of exact exchange, and HISS is a double range-separated hybrid. Each site is an O that was chosen for having the largest share of its cell's highest filled level in r²SCAN. \"HSE06, relaxed\" is no single point, but has each structure converged again in HSE06. At each charge DFT relaxed starting structures about the site. Where a first round of those gave a form of the wanted sort, with an even number of electrons, a learned potential proposed more. The lowest form of that sort was taken, which needn't be the lowest in the cell. Where hops were searched, it then settled, step by step, into any lower minimum that it reaches with its charge kept, either over less than 0.2 eV or, if that minimum is no hop away, by a way no higher than its lowest hop. The film wasn't annealed about it. No atom comes or goes, and charge 0 is the perfect film. At +2 two O are bonded, as a peroxide. The first starts lay within about 3.5 Å of the chosen O, and were followed wherever they relaxed to. At +1 one hole is trapped, within 4.2 Å of the chosen O, and may lie on other atoms. A single hole counts as trapped if two atoms have at least 0.45 of its spin in r²SCAN, by Hirshfeld's moments. r²SCAN tends to spread a hole, and to distort the film too little about it. It may find none where a hybrid would, and the hybrids' single points may bind one too weakly. That, or a missed form, would make the correlation energy U too low. So a hole was also relaxed in HSE06 directly, with the metals pushed back from one O near the defect, and the spin set there. It began from r²SCAN's lowest minimum, or from the form with no hole, and r²SCAN's starts may include its result. In \"HSE06, relaxed\", levels and comparisons between sites take the lower of the two forms, unless that hole went over 4.2 Å away. Where it's over 0.1 eV the lower, those comparisons leave out the other methods' values that involve this charge, as a film's means always do. They leave out those values in every method where HSE06's hole didn't stay at the defect, and r²SCAN's lies over 0.2 eV above one that spread or went elsewhere. A formation energy has the Fermi level at the same method's conduction edge and has Kumagai and Oba's correction for a charge's images. A level (q/q′) is the Fermi level at which those charges' lowest forms tie. Unless they say otherwise, levels are counted from the same method's conduction edge in the perfect cell, with its atoms at rest, so a positive one is in the band. The valence edge is that cell's highest filled level, and a level under it means that the holes would rather be in the band. Two charges' forms may lie at different places, and what is calculated from both then includes the energy of that move. A site that has no such form, as one that traps nothing, has no value. Two sites that lead to one form count once. The methods share their sites, so they can agree on a difference that is only the sites' scatter. At 30 sites of ten such defects in three compositions, r²SCAN's search was repeated with up to twice the starts and other random shakes. Of their 55 forms, 51 kept their energy within 0.05 eV. The other four differed by 0.3 to 0.5 eV (20 to 35% of r²SCAN's mean gap), two each way, so a search can miss a lower form. In cells four times as large, relaxed again in r²SCAN at the lower cutoff and with no new search, 55 formation energies moved by 0.13 eV, and 39 levels by 0.12 (root mean squares; both about 9% of that gap). Those of charged added O, of two holes and of two trapped electrons moved by up to 0.5. One lone hole spread further there. At the same structures, 16 r²SCAN levels differed in VASP by 0.04 eV, and 47 formation energies by 0.08 (root mean squares; 3 and 6% of that gap). From each method's conduction edge, 27 two-electron levels of added O, and of N, F or Cl in an O's place, lay on average 0.60 eV higher in r²SCAN than in the RPA with G₀W₀'s edge, and 0.42 higher in HSE06 (20 and 14% of G₀W₀'s gap). DD-PBE0's and HISS's differed from the RPA's by 2 and 4% of it (root mean squares). No energy or level of this defect in an amorphous film was compared with a measurement, so those and their trends with composition are unchecked. We found no sound measured energy of a peroxide of In, Ga or Zn. In crystals, the enthalpies of making Li₂O₂, SrO₂ and BaO₂ from their metals' oxides and O₂ were compared with measured ones, at 298 K and with r²SCAN's harmonic modes. HSE06's were too high by 0.29 eV for each added O (a root mean square; 49% of their size), which misses our bar of 0.2 eV, DD-PBE0's by 49%, HISS's by 41% and r²SCAN's by 27%. HSE06's changes between metals were off by 17% of the measured changes, within our bar of 50%. In crystalline β-Ga₂O₃ a spin resonance is put down to a hole that traps itself on one O, though that is disputed. r²SCAN's search found none there, which is a miss. HSE06's direct relaxation was added after that, and so doesn't count, but traps one, with its level 0.14 eV (3% of the gap) over the valence edge. HSE06's gap of amorphous InGaZnO₄ is 21% under measured ones, and DD-PBE0's and HISS's are 8 to 9% over."], "members": [{"member": "In:Ga:Zn = 1:0:1, cooled at 10 K/ps", "note": "Over 5 of 7 sites, with a standard error of about 0.19. Those that have it needn't be typical.", "HSE06, relaxed": -0.7}, {"member": "In:Ga:Zn = 5:1:6, cooled at 10 K/ps", "note": "Over 7 of 7 sites, with a standard error of about 0.06.", "HSE06, relaxed": -0.99}, {"member": "In:Ga:Zn = 2:1:3, cooled at 10 K/ps", "note": "Over 7 of 7 sites, with a standard error of about 0.11.", "HSE06, relaxed": -1.12}, {"member": "In:Ga:Zn = 1:1:2, cooled at 30 K/ps", "note": "Over 8 of 8 sites, with a standard error of about 0.07.", "HSE06, relaxed": -1.68}, {"member": "In:Ga:Zn = 0:1:1, cooled at 10 K/ps", "note": "Over 8 of 8 sites, with a standard error of about 0.13.", "HSE06, relaxed": -1.9}]}, {"quantity": "the mean over sites of the level (+1/0) from the conduction edge, in eV", "methods_and_checks": ["Plane-wave PAW DFT in our DFT code, in periodic amorphous cells of about 72 metal atoms that a learned potential quenched and r²SCAN relaxed. r²SCAN found the structures, and the hybrids are single points there. DD-PBE0 has 1/ε∞ of exact exchange, and HISS is a double range-separated hybrid. Each site is an O that was chosen for having the largest share of its cell's highest filled level in r²SCAN. \"HSE06, relaxed\" is no single point, but has each structure converged again in HSE06. At each charge DFT relaxed starting structures about the site. Where a first round of those gave a form of the wanted sort, with an even number of electrons, a learned potential proposed more. The lowest form of that sort was taken, which needn't be the lowest in the cell. Where hops were searched, it then settled, step by step, into any lower minimum that it reaches with its charge kept, either over less than 0.2 eV or, if that minimum is no hop away, by a way no higher than its lowest hop. The film wasn't annealed about it. No atom comes or goes, and charge 0 is the perfect film. At +2 two O are bonded, as a peroxide. The first starts lay within about 3.5 Å of the chosen O, and were followed wherever they relaxed to. At +1 one hole is trapped, within 4.2 Å of the chosen O, and may lie on other atoms. A single hole counts as trapped if two atoms have at least 0.45 of its spin in r²SCAN, by Hirshfeld's moments. r²SCAN tends to spread a hole, and to distort the film too little about it. It may find none where a hybrid would, and the hybrids' single points may bind one too weakly. That, or a missed form, would make the correlation energy U too low. So a hole was also relaxed in HSE06 directly, with the metals pushed back from one O near the defect, and the spin set there. It began from r²SCAN's lowest minimum, or from the form with no hole, and r²SCAN's starts may include its result. In \"HSE06, relaxed\", levels and comparisons between sites take the lower of the two forms, unless that hole went over 4.2 Å away. Where it's over 0.1 eV the lower, those comparisons leave out the other methods' values that involve this charge, as a film's means always do. They leave out those values in every method where HSE06's hole didn't stay at the defect, and r²SCAN's lies over 0.2 eV above one that spread or went elsewhere. A formation energy has the Fermi level at the same method's conduction edge and has Kumagai and Oba's correction for a charge's images. A level (q/q′) is the Fermi level at which those charges' lowest forms tie. Unless they say otherwise, levels are counted from the same method's conduction edge in the perfect cell, with its atoms at rest, so a positive one is in the band. The valence edge is that cell's highest filled level, and a level under it means that the holes would rather be in the band. Two charges' forms may lie at different places, and what is calculated from both then includes the energy of that move. A site that has no such form, as one that traps nothing, has no value. Two sites that lead to one form count once. The methods share their sites, so they can agree on a difference that is only the sites' scatter. At 30 sites of ten such defects in three compositions, r²SCAN's search was repeated with up to twice the starts and other random shakes. Of their 55 forms, 51 kept their energy within 0.05 eV. The other four differed by 0.3 to 0.5 eV (20 to 35% of r²SCAN's mean gap), two each way, so a search can miss a lower form. In cells four times as large, relaxed again in r²SCAN at the lower cutoff and with no new search, 55 formation energies moved by 0.13 eV, and 39 levels by 0.12 (root mean squares; both about 9% of that gap). Those of charged added O, of two holes and of two trapped electrons moved by up to 0.5. One lone hole spread further there. At the same structures, 16 r²SCAN levels differed in VASP by 0.04 eV, and 47 formation energies by 0.08 (root mean squares; 3 and 6% of that gap). From each method's conduction edge, 27 two-electron levels of added O, and of N, F or Cl in an O's place, lay on average 0.60 eV higher in r²SCAN than in the RPA with G₀W₀'s edge, and 0.42 higher in HSE06 (20 and 14% of G₀W₀'s gap). DD-PBE0's and HISS's differed from the RPA's by 2 and 4% of it (root mean squares). No energy or level of this defect in an amorphous film was compared with a measurement, so those and their trends with composition are unchecked. We found no sound measured energy of a peroxide of In, Ga or Zn. In crystals, the enthalpies of making Li₂O₂, SrO₂ and BaO₂ from their metals' oxides and O₂ were compared with measured ones, at 298 K and with r²SCAN's harmonic modes. HSE06's were too high by 0.29 eV for each added O (a root mean square; 49% of their size), which misses our bar of 0.2 eV, DD-PBE0's by 49%, HISS's by 41% and r²SCAN's by 27%. HSE06's changes between metals were off by 17% of the measured changes, within our bar of 50%. In crystalline β-Ga₂O₃ a spin resonance is put down to a hole that traps itself on one O, though that is disputed. r²SCAN's search found none there, which is a miss. HSE06's direct relaxation was added after that, and so doesn't count, but traps one, with its level 0.14 eV (3% of the gap) over the valence edge. HSE06's gap of amorphous InGaZnO₄ is 21% under measured ones, and DD-PBE0's and HISS's are 8 to 9% over."], "members": [{"member": "In:Ga:Zn = 1:0:1, cooled at 10 K/ps", "note": "Over 6 of 7 sites, with a standard error of about 0.05.", "HSE06, relaxed": -1.6}, {"member": "In:Ga:Zn = 5:1:6, cooled at 10 K/ps", "note": "Over 7 of 7 sites, with a standard error of about 0.07.", "HSE06, relaxed": -1.86}, {"member": "In:Ga:Zn = 2:1:3, cooled at 10 K/ps", "note": "Over 7 of 7 sites, with a standard error of about 0.06.", "HSE06, relaxed": -1.75}, {"member": "In:Ga:Zn = 1:1:2, cooled at 30 K/ps", "note": "Over 8 of 8 sites, with a standard error of about 0.05.", "HSE06, relaxed": -1.98}, {"member": "In:Ga:Zn = 0:1:1, cooled at 10 K/ps", "note": "Over 8 of 8 sites, with a standard error of about 0.10.", "HSE06, relaxed": -2.54}]}, {"quantity": "the mean over sites of the level (+2/0) over the valence edge, in eV", "methods_and_checks": ["Plane-wave PAW DFT in our DFT code, in periodic amorphous cells of about 72 metal atoms that a learned potential quenched and r²SCAN relaxed. r²SCAN found the structures, and the hybrids are single points there. DD-PBE0 has 1/ε∞ of exact exchange, and HISS is a double range-separated hybrid. Each site is an O that was chosen for having the largest share of its cell's highest filled level in r²SCAN. \"HSE06, relaxed\" is no single point, but has each structure converged again in HSE06. At each charge DFT relaxed starting structures about the site. Where a first round of those gave a form of the wanted sort, with an even number of electrons, a learned potential proposed more. The lowest form of that sort was taken, which needn't be the lowest in the cell. Where hops were searched, it then settled, step by step, into any lower minimum that it reaches with its charge kept, either over less than 0.2 eV or, if that minimum is no hop away, by a way no higher than its lowest hop. The film wasn't annealed about it. No atom comes or goes, and charge 0 is the perfect film. At +2 two O are bonded, as a peroxide. The first starts lay within about 3.5 Å of the chosen O, and were followed wherever they relaxed to. At +1 one hole is trapped, within 4.2 Å of the chosen O, and may lie on other atoms. A single hole counts as trapped if two atoms have at least 0.45 of its spin in r²SCAN, by Hirshfeld's moments. r²SCAN tends to spread a hole, and to distort the film too little about it. It may find none where a hybrid would, and the hybrids' single points may bind one too weakly. That, or a missed form, would make the correlation energy U too low. So a hole was also relaxed in HSE06 directly, with the metals pushed back from one O near the defect, and the spin set there. It began from r²SCAN's lowest minimum, or from the form with no hole, and r²SCAN's starts may include its result. In \"HSE06, relaxed\", levels and comparisons between sites take the lower of the two forms, unless that hole went over 4.2 Å away. Where it's over 0.1 eV the lower, those comparisons leave out the other methods' values that involve this charge, as a film's means always do. They leave out those values in every method where HSE06's hole didn't stay at the defect, and r²SCAN's lies over 0.2 eV above one that spread or went elsewhere. A formation energy has the Fermi level at the same method's conduction edge and has Kumagai and Oba's correction for a charge's images. A level (q/q′) is the Fermi level at which those charges' lowest forms tie. Unless they say otherwise, levels are counted from the same method's conduction edge in the perfect cell, with its atoms at rest, so a positive one is in the band. The valence edge is that cell's highest filled level, and a level under it means that the holes would rather be in the band. Two charges' forms may lie at different places, and what is calculated from both then includes the energy of that move. A site that has no such form, as one that traps nothing, has no value. Two sites that lead to one form count once. The methods share their sites, so they can agree on a difference that is only the sites' scatter. At 30 sites of ten such defects in three compositions, r²SCAN's search was repeated with up to twice the starts and other random shakes. Of their 55 forms, 51 kept their energy within 0.05 eV. The other four differed by 0.3 to 0.5 eV (20 to 35% of r²SCAN's mean gap), two each way, so a search can miss a lower form. In cells four times as large, relaxed again in r²SCAN at the lower cutoff and with no new search, 55 formation energies moved by 0.13 eV, and 39 levels by 0.12 (root mean squares; both about 9% of that gap). Those of charged added O, of two holes and of two trapped electrons moved by up to 0.5. One lone hole spread further there. At the same structures, 16 r²SCAN levels differed in VASP by 0.04 eV, and 47 formation energies by 0.08 (root mean squares; 3 and 6% of that gap). From each method's conduction edge, 27 two-electron levels of added O, and of N, F or Cl in an O's place, lay on average 0.60 eV higher in r²SCAN than in the RPA with G₀W₀'s edge, and 0.42 higher in HSE06 (20 and 14% of G₀W₀'s gap). DD-PBE0's and HISS's differed from the RPA's by 2 and 4% of it (root mean squares). No energy or level of this defect in an amorphous film was compared with a measurement, so those and their trends with composition are unchecked. We found no sound measured energy of a peroxide of In, Ga or Zn. In crystals, the enthalpies of making Li₂O₂, SrO₂ and BaO₂ from their metals' oxides and O₂ were compared with measured ones, at 298 K and with r²SCAN's harmonic modes. HSE06's were too high by 0.29 eV for each added O (a root mean square; 49% of their size), which misses our bar of 0.2 eV, DD-PBE0's by 49%, HISS's by 41% and r²SCAN's by 27%. HSE06's changes between metals were off by 17% of the measured changes, within our bar of 50%. In crystalline β-Ga₂O₃ a spin resonance is put down to a hole that traps itself on one O, though that is disputed. r²SCAN's search found none there, which is a miss. HSE06's direct relaxation was added after that, and so doesn't count, but traps one, with its level 0.14 eV (3% of the gap) over the valence edge. HSE06's gap of amorphous InGaZnO₄ is 21% under measured ones, and DD-PBE0's and HISS's are 8 to 9% over."], "members": [{"member": "In:Ga:Zn = 1:0:1, cooled at 10 K/ps", "note": "Over 6 of 7 sites, with a standard error of about 0.10.", "r²SCAN": -0.11, "HSE06": 0.81, "DD-PBE0": 1.18, "HISS": 1.24, "HSE06, relaxed": 0.85}, {"member": "In:Ga:Zn = 5:1:6, cooled at 10 K/ps", "note": "Over 7 of 7 sites, with a standard error of about 0.04.", "r²SCAN": -0.18, "HSE06": 0.76, "DD-PBE0": 1.17, "HISS": 1.22, "HSE06, relaxed": 0.79}, {"member": "In:Ga:Zn = 2:1:3, cooled at 10 K/ps", "note": "Over 7 of 7 sites, with a standard error of about 0.06.", "r²SCAN": -0.14, "HSE06": 0.8, "DD-PBE0": 1.25, "HISS": 1.26, "HSE06, relaxed": 0.83}, {"member": "In:Ga:Zn = 1:1:2, cooled at 30 K/ps", "note": "Over 8 of 8 sites, with a standard error of about 0.05.", "r²SCAN": -0.23, "HSE06": 0.69, "DD-PBE0": 1.24, "HISS": 1.12, "HSE06, relaxed": 0.71}, {"member": "In:Ga:Zn = 0:1:1, cooled at 10 K/ps", "note": "Over 8 of 8 sites, with a standard error of about 0.07.", "r²SCAN": -0.24, "HSE06": 0.73, "DD-PBE0": 1.45, "HISS": 1.19, "HSE06, relaxed": 0.75}], "agreement": {"margin": 0.14, "all methods": {"on_each_member's_sign": {"agree": 0, "disagree": 3, "too_close_to_tell": 2}, "on_each_pair's_order": {"agree": 0, "disagree": 0, "too_close_to_tell": 10}}, "HSE06 against r²SCAN": {"on_each_member's_sign": {"agree": 0, "disagree": 3, "too_close_to_tell": 2}, "on_each_pair's_order": {"agree": 0, "disagree": 0, "too_close_to_tell": 10}, "mean_difference": 0.938, "mean_absolute_difference_as_percent_of_the_mean_size": 521.1, "mean_absolute_difference_in_changes_between_members_as_percent_of_their_mean_size": null}, "DD-PBE0 against r²SCAN": {"on_each_member's_sign": {"agree": 0, "disagree": 3, "too_close_to_tell": 2}, "on_each_pair's_order": {"agree": 0, "disagree": 0, "too_close_to_tell": 10}, "mean_difference": 1.44, "mean_absolute_difference_as_percent_of_the_mean_size": 798.9, "mean_absolute_difference_in_changes_between_members_as_percent_of_their_mean_size": null}, "HISS against r²SCAN": {"on_each_member's_sign": {"agree": 0, "disagree": 3, "too_close_to_tell": 2}, "on_each_pair's_order": {"agree": 0, "disagree": 0, "too_close_to_tell": 10}, "mean_difference": 1.39, "mean_absolute_difference_as_percent_of_the_mean_size": 770.0, "mean_absolute_difference_in_changes_between_members_as_percent_of_their_mean_size": null}, "HSE06, relaxed against r²SCAN": {"on_each_member's_sign": {"agree": 0, "disagree": 3, "too_close_to_tell": 2}, "on_each_pair's_order": {"agree": 0, "disagree": 0, "too_close_to_tell": 10}, "mean_difference": 0.966, "mean_absolute_difference_as_percent_of_the_mean_size": 536.7, "mean_absolute_difference_in_changes_between_members_as_percent_of_their_mean_size": null}}}, {"quantity": "the mean over sites of the level (+2/+1) over the valence edge, in eV", "methods_and_checks": ["Plane-wave PAW DFT in our DFT code, in periodic amorphous cells of about 72 metal atoms that a learned potential quenched and r²SCAN relaxed. r²SCAN found the structures, and the hybrids are single points there. DD-PBE0 has 1/ε∞ of exact exchange, and HISS is a double range-separated hybrid. Each site is an O that was chosen for having the largest share of its cell's highest filled level in r²SCAN. \"HSE06, relaxed\" is no single point, but has each structure converged again in HSE06. At each charge DFT relaxed starting structures about the site. Where a first round of those gave a form of the wanted sort, with an even number of electrons, a learned potential proposed more. The lowest form of that sort was taken, which needn't be the lowest in the cell. Where hops were searched, it then settled, step by step, into any lower minimum that it reaches with its charge kept, either over less than 0.2 eV or, if that minimum is no hop away, by a way no higher than its lowest hop. The film wasn't annealed about it. No atom comes or goes, and charge 0 is the perfect film. At +2 two O are bonded, as a peroxide. The first starts lay within about 3.5 Å of the chosen O, and were followed wherever they relaxed to. At +1 one hole is trapped, within 4.2 Å of the chosen O, and may lie on other atoms. A single hole counts as trapped if two atoms have at least 0.45 of its spin in r²SCAN, by Hirshfeld's moments. r²SCAN tends to spread a hole, and to distort the film too little about it. It may find none where a hybrid would, and the hybrids' single points may bind one too weakly. That, or a missed form, would make the correlation energy U too low. So a hole was also relaxed in HSE06 directly, with the metals pushed back from one O near the defect, and the spin set there. It began from r²SCAN's lowest minimum, or from the form with no hole, and r²SCAN's starts may include its result. In \"HSE06, relaxed\", levels and comparisons between sites take the lower of the two forms, unless that hole went over 4.2 Å away. Where it's over 0.1 eV the lower, those comparisons leave out the other methods' values that involve this charge, as a film's means always do. They leave out those values in every method where HSE06's hole didn't stay at the defect, and r²SCAN's lies over 0.2 eV above one that spread or went elsewhere. A formation energy has the Fermi level at the same method's conduction edge and has Kumagai and Oba's correction for a charge's images. A level (q/q′) is the Fermi level at which those charges' lowest forms tie. Unless they say otherwise, levels are counted from the same method's conduction edge in the perfect cell, with its atoms at rest, so a positive one is in the band. The valence edge is that cell's highest filled level, and a level under it means that the holes would rather be in the band. Two charges' forms may lie at different places, and what is calculated from both then includes the energy of that move. A site that has no such form, as one that traps nothing, has no value. Two sites that lead to one form count once. The methods share their sites, so they can agree on a difference that is only the sites' scatter. At 30 sites of ten such defects in three compositions, r²SCAN's search was repeated with up to twice the starts and other random shakes. Of their 55 forms, 51 kept their energy within 0.05 eV. The other four differed by 0.3 to 0.5 eV (20 to 35% of r²SCAN's mean gap), two each way, so a search can miss a lower form. In cells four times as large, relaxed again in r²SCAN at the lower cutoff and with no new search, 55 formation energies moved by 0.13 eV, and 39 levels by 0.12 (root mean squares; both about 9% of that gap). Those of charged added O, of two holes and of two trapped electrons moved by up to 0.5. One lone hole spread further there. At the same structures, 16 r²SCAN levels differed in VASP by 0.04 eV, and 47 formation energies by 0.08 (root mean squares; 3 and 6% of that gap). From each method's conduction edge, 27 two-electron levels of added O, and of N, F or Cl in an O's place, lay on average 0.60 eV higher in r²SCAN than in the RPA with G₀W₀'s edge, and 0.42 higher in HSE06 (20 and 14% of G₀W₀'s gap). DD-PBE0's and HISS's differed from the RPA's by 2 and 4% of it (root mean squares). No energy or level of this defect in an amorphous film was compared with a measurement, so those and their trends with composition are unchecked. We found no sound measured energy of a peroxide of In, Ga or Zn. In crystals, the enthalpies of making Li₂O₂, SrO₂ and BaO₂ from their metals' oxides and O₂ were compared with measured ones, at 298 K and with r²SCAN's harmonic modes. HSE06's were too high by 0.29 eV for each added O (a root mean square; 49% of their size), which misses our bar of 0.2 eV, DD-PBE0's by 49%, HISS's by 41% and r²SCAN's by 27%. HSE06's changes between metals were off by 17% of the measured changes, within our bar of 50%. In crystalline β-Ga₂O₃ a spin resonance is put down to a hole that traps itself on one O, though that is disputed. r²SCAN's search found none there, which is a miss. HSE06's direct relaxation was added after that, and so doesn't count, but traps one, with its level 0.14 eV (3% of the gap) over the valence edge. HSE06's gap of amorphous InGaZnO₄ is 21% under measured ones, and DD-PBE0's and HISS's are 8 to 9% over."], "members": [{"member": "In:Ga:Zn = 1:0:1, cooled at 10 K/ps", "note": "Over 5 of 7 sites, with a standard error of about 0.17. Those that have it needn't be typical.", "HSE06, relaxed": 1.34}, {"member": "In:Ga:Zn = 5:1:6, cooled at 10 K/ps", "note": "Over 7 of 7 sites, with a standard error of about 0.06.", "HSE06, relaxed": 1.23}, {"member": "In:Ga:Zn = 2:1:3, cooled at 10 K/ps", "note": "Over 7 of 7 sites, with a standard error of about 0.09.", "HSE06, relaxed": 1.15}, {"member": "In:Ga:Zn = 1:1:2, cooled at 30 K/ps", "note": "Over 8 of 8 sites, with a standard error of about 0.08.", "HSE06, relaxed": 0.87}, {"member": "In:Ga:Zn = 0:1:1, cooled at 10 K/ps", "note": "Over 8 of 8 sites, with a standard error of about 0.14.", "HSE06, relaxed": 1.07}]}, {"quantity": "the mean over sites of the level (+1/0) over the valence edge, in eV", "methods_and_checks": ["Plane-wave PAW DFT in our DFT code, in periodic amorphous cells of about 72 metal atoms that a learned potential quenched and r²SCAN relaxed. r²SCAN found the structures, and the hybrids are single points there. DD-PBE0 has 1/ε∞ of exact exchange, and HISS is a double range-separated hybrid. Each site is an O that was chosen for having the largest share of its cell's highest filled level in r²SCAN. \"HSE06, relaxed\" is no single point, but has each structure converged again in HSE06. At each charge DFT relaxed starting structures about the site. Where a first round of those gave a form of the wanted sort, with an even number of electrons, a learned potential proposed more. The lowest form of that sort was taken, which needn't be the lowest in the cell. Where hops were searched, it then settled, step by step, into any lower minimum that it reaches with its charge kept, either over less than 0.2 eV or, if that minimum is no hop away, by a way no higher than its lowest hop. The film wasn't annealed about it. No atom comes or goes, and charge 0 is the perfect film. At +2 two O are bonded, as a peroxide. The first starts lay within about 3.5 Å of the chosen O, and were followed wherever they relaxed to. At +1 one hole is trapped, within 4.2 Å of the chosen O, and may lie on other atoms. A single hole counts as trapped if two atoms have at least 0.45 of its spin in r²SCAN, by Hirshfeld's moments. r²SCAN tends to spread a hole, and to distort the film too little about it. It may find none where a hybrid would, and the hybrids' single points may bind one too weakly. That, or a missed form, would make the correlation energy U too low. So a hole was also relaxed in HSE06 directly, with the metals pushed back from one O near the defect, and the spin set there. It began from r²SCAN's lowest minimum, or from the form with no hole, and r²SCAN's starts may include its result. In \"HSE06, relaxed\", levels and comparisons between sites take the lower of the two forms, unless that hole went over 4.2 Å away. Where it's over 0.1 eV the lower, those comparisons leave out the other methods' values that involve this charge, as a film's means always do. They leave out those values in every method where HSE06's hole didn't stay at the defect, and r²SCAN's lies over 0.2 eV above one that spread or went elsewhere. A formation energy has the Fermi level at the same method's conduction edge and has Kumagai and Oba's correction for a charge's images. A level (q/q′) is the Fermi level at which those charges' lowest forms tie. Unless they say otherwise, levels are counted from the same method's conduction edge in the perfect cell, with its atoms at rest, so a positive one is in the band. The valence edge is that cell's highest filled level, and a level under it means that the holes would rather be in the band. Two charges' forms may lie at different places, and what is calculated from both then includes the energy of that move. A site that has no such form, as one that traps nothing, has no value. Two sites that lead to one form count once. The methods share their sites, so they can agree on a difference that is only the sites' scatter. At 30 sites of ten such defects in three compositions, r²SCAN's search was repeated with up to twice the starts and other random shakes. Of their 55 forms, 51 kept their energy within 0.05 eV. The other four differed by 0.3 to 0.5 eV (20 to 35% of r²SCAN's mean gap), two each way, so a search can miss a lower form. In cells four times as large, relaxed again in r²SCAN at the lower cutoff and with no new search, 55 formation energies moved by 0.13 eV, and 39 levels by 0.12 (root mean squares; both about 9% of that gap). Those of charged added O, of two holes and of two trapped electrons moved by up to 0.5. One lone hole spread further there. At the same structures, 16 r²SCAN levels differed in VASP by 0.04 eV, and 47 formation energies by 0.08 (root mean squares; 3 and 6% of that gap). From each method's conduction edge, 27 two-electron levels of added O, and of N, F or Cl in an O's place, lay on average 0.60 eV higher in r²SCAN than in the RPA with G₀W₀'s edge, and 0.42 higher in HSE06 (20 and 14% of G₀W₀'s gap). DD-PBE0's and HISS's differed from the RPA's by 2 and 4% of it (root mean squares). No energy or level of this defect in an amorphous film was compared with a measurement, so those and their trends with composition are unchecked. We found no sound measured energy of a peroxide of In, Ga or Zn. In crystals, the enthalpies of making Li₂O₂, SrO₂ and BaO₂ from their metals' oxides and O₂ were compared with measured ones, at 298 K and with r²SCAN's harmonic modes. HSE06's were too high by 0.29 eV for each added O (a root mean square; 49% of their size), which misses our bar of 0.2 eV, DD-PBE0's by 49%, HISS's by 41% and r²SCAN's by 27%. HSE06's changes between metals were off by 17% of the measured changes, within our bar of 50%. In crystalline β-Ga₂O₃ a spin resonance is put down to a hole that traps itself on one O, though that is disputed. r²SCAN's search found none there, which is a miss. HSE06's direct relaxation was added after that, and so doesn't count, but traps one, with its level 0.14 eV (3% of the gap) over the valence edge. HSE06's gap of amorphous InGaZnO₄ is 21% under measured ones, and DD-PBE0's and HISS's are 8 to 9% over."], "members": [{"member": "In:Ga:Zn = 1:0:1, cooled at 10 K/ps", "note": "Over 6 of 7 sites, with a standard error of about 0.05.", "HSE06, relaxed": 0.44}, {"member": "In:Ga:Zn = 5:1:6, cooled at 10 K/ps", "note": "Over 7 of 7 sites, with a standard error of about 0.06.", "HSE06, relaxed": 0.35}, {"member": "In:Ga:Zn = 2:1:3, cooled at 10 K/ps", "note": "Over 7 of 7 sites, with a standard error of about 0.05.", "HSE06, relaxed": 0.52}, {"member": "In:Ga:Zn = 1:1:2, cooled at 30 K/ps", "note": "Over 8 of 8 sites, with a standard error of about 0.05.", "HSE06, relaxed": 0.56}, {"member": "In:Ga:Zn = 0:1:1, cooled at 10 K/ps", "note": "Over 8 of 8 sites, with a standard error of about 0.05.", "HSE06, relaxed": 0.43}]}, {"quantity": "the mean over sites of the correlation energy U, which is the second electron's level less the first's, in eV", "methods_and_checks": ["Plane-wave PAW DFT in our DFT code, in periodic amorphous cells of about 72 metal atoms that a learned potential quenched and r²SCAN relaxed. r²SCAN found the structures, and the hybrids are single points there. DD-PBE0 has 1/ε∞ of exact exchange, and HISS is a double range-separated hybrid. Each site is an O that was chosen for having the largest share of its cell's highest filled level in r²SCAN. \"HSE06, relaxed\" is no single point, but has each structure converged again in HSE06. At each charge DFT relaxed starting structures about the site. Where a first round of those gave a form of the wanted sort, with an even number of electrons, a learned potential proposed more. The lowest form of that sort was taken, which needn't be the lowest in the cell. Where hops were searched, it then settled, step by step, into any lower minimum that it reaches with its charge kept, either over less than 0.2 eV or, if that minimum is no hop away, by a way no higher than its lowest hop. The film wasn't annealed about it. No atom comes or goes, and charge 0 is the perfect film. At +2 two O are bonded, as a peroxide. The first starts lay within about 3.5 Å of the chosen O, and were followed wherever they relaxed to. At +1 one hole is trapped, within 4.2 Å of the chosen O, and may lie on other atoms. A single hole counts as trapped if two atoms have at least 0.45 of its spin in r²SCAN, by Hirshfeld's moments. r²SCAN tends to spread a hole, and to distort the film too little about it. It may find none where a hybrid would, and the hybrids' single points may bind one too weakly. That, or a missed form, would make the correlation energy U too low. So a hole was also relaxed in HSE06 directly, with the metals pushed back from one O near the defect, and the spin set there. It began from r²SCAN's lowest minimum, or from the form with no hole, and r²SCAN's starts may include its result. In \"HSE06, relaxed\", levels and comparisons between sites take the lower of the two forms, unless that hole went over 4.2 Å away. Where it's over 0.1 eV the lower, those comparisons leave out the other methods' values that involve this charge, as a film's means always do. They leave out those values in every method where HSE06's hole didn't stay at the defect, and r²SCAN's lies over 0.2 eV above one that spread or went elsewhere. A formation energy has the Fermi level at the same method's conduction edge and has Kumagai and Oba's correction for a charge's images. A level (q/q′) is the Fermi level at which those charges' lowest forms tie. Unless they say otherwise, levels are counted from the same method's conduction edge in the perfect cell, with its atoms at rest, so a positive one is in the band. The valence edge is that cell's highest filled level, and a level under it means that the holes would rather be in the band. Two charges' forms may lie at different places, and what is calculated from both then includes the energy of that move. A site that has no such form, as one that traps nothing, has no value. Two sites that lead to one form count once. The methods share their sites, so they can agree on a difference that is only the sites' scatter. At 30 sites of ten such defects in three compositions, r²SCAN's search was repeated with up to twice the starts and other random shakes. Of their 55 forms, 51 kept their energy within 0.05 eV. The other four differed by 0.3 to 0.5 eV (20 to 35% of r²SCAN's mean gap), two each way, so a search can miss a lower form. In cells four times as large, relaxed again in r²SCAN at the lower cutoff and with no new search, 55 formation energies moved by 0.13 eV, and 39 levels by 0.12 (root mean squares; both about 9% of that gap). Those of charged added O, of two holes and of two trapped electrons moved by up to 0.5. One lone hole spread further there. At the same structures, 16 r²SCAN levels differed in VASP by 0.04 eV, and 47 formation energies by 0.08 (root mean squares; 3 and 6% of that gap). From each method's conduction edge, 27 two-electron levels of added O, and of N, F or Cl in an O's place, lay on average 0.60 eV higher in r²SCAN than in the RPA with G₀W₀'s edge, and 0.42 higher in HSE06 (20 and 14% of G₀W₀'s gap). DD-PBE0's and HISS's differed from the RPA's by 2 and 4% of it (root mean squares). No energy or level of this defect in an amorphous film was compared with a measurement, so those and their trends with composition are unchecked. We found no sound measured energy of a peroxide of In, Ga or Zn. In crystals, the enthalpies of making Li₂O₂, SrO₂ and BaO₂ from their metals' oxides and O₂ were compared with measured ones, at 298 K and with r²SCAN's harmonic modes. HSE06's were too high by 0.29 eV for each added O (a root mean square; 49% of their size), which misses our bar of 0.2 eV, DD-PBE0's by 49%, HISS's by 41% and r²SCAN's by 27%. HSE06's changes between metals were off by 17% of the measured changes, within our bar of 50%. In crystalline β-Ga₂O₃ a spin resonance is put down to a hole that traps itself on one O, though that is disputed. r²SCAN's search found none there, which is a miss. HSE06's direct relaxation was added after that, and so doesn't count, but traps one, with its level 0.14 eV (3% of the gap) over the valence edge. HSE06's gap of amorphous InGaZnO₄ is 21% under measured ones, and DD-PBE0's and HISS's are 8 to 9% over."], "members": [{"member": "In:Ga:Zn = 1:0:1, cooled at 10 K/ps", "note": "Over 5 of 7 sites, with a standard error of about 0.16. Those that have it needn't be typical.", "HSE06, relaxed": -0.85}, {"member": "In:Ga:Zn = 5:1:6, cooled at 10 K/ps", "note": "Over 7 of 7 sites, with a standard error of about 0.09.", "HSE06, relaxed": -0.88}, {"member": "In:Ga:Zn = 2:1:3, cooled at 10 K/ps", "note": "Over 7 of 7 sites, with a standard error of about 0.10.", "HSE06, relaxed": -0.63}, {"member": "In:Ga:Zn = 1:1:2, cooled at 30 K/ps", "note": "Over 8 of 8 sites, with a standard error of about 0.11.", "HSE06, relaxed": -0.3}, {"member": "In:Ga:Zn = 0:1:1, cooled at 10 K/ps", "note": "Over 8 of 8 sites, with a standard error of about 0.15.", "HSE06, relaxed": -0.64}]}, {"quantity": "the mean over sites of the formation energy at charge +2, in eV", "methods_and_checks": ["Plane-wave PAW DFT in our DFT code, in periodic amorphous cells of about 72 metal atoms that a learned potential quenched and r²SCAN relaxed. r²SCAN found the structures, and the hybrids are single points there. DD-PBE0 has 1/ε∞ of exact exchange, and HISS is a double range-separated hybrid. Each site is an O that was chosen for having the largest share of its cell's highest filled level in r²SCAN. \"HSE06, relaxed\" is no single point, but has each structure converged again in HSE06. At each charge DFT relaxed starting structures about the site. Where a first round of those gave a form of the wanted sort, with an even number of electrons, a learned potential proposed more. The lowest form of that sort was taken, which needn't be the lowest in the cell. Where hops were searched, it then settled, step by step, into any lower minimum that it reaches with its charge kept, either over less than 0.2 eV or, if that minimum is no hop away, by a way no higher than its lowest hop. The film wasn't annealed about it. No atom comes or goes, and charge 0 is the perfect film. At +2 two O are bonded, as a peroxide. The first starts lay within about 3.5 Å of the chosen O, and were followed wherever they relaxed to. At +1 one hole is trapped, within 4.2 Å of the chosen O, and may lie on other atoms. A single hole counts as trapped if two atoms have at least 0.45 of its spin in r²SCAN, by Hirshfeld's moments. r²SCAN tends to spread a hole, and to distort the film too little about it. It may find none where a hybrid would, and the hybrids' single points may bind one too weakly. That, or a missed form, would make the correlation energy U too low. So a hole was also relaxed in HSE06 directly, with the metals pushed back from one O near the defect, and the spin set there. It began from r²SCAN's lowest minimum, or from the form with no hole, and r²SCAN's starts may include its result. In \"HSE06, relaxed\", levels and comparisons between sites take the lower of the two forms, unless that hole went over 4.2 Å away. Where it's over 0.1 eV the lower, those comparisons leave out the other methods' values that involve this charge, as a film's means always do. They leave out those values in every method where HSE06's hole didn't stay at the defect, and r²SCAN's lies over 0.2 eV above one that spread or went elsewhere. A formation energy has the Fermi level at the same method's conduction edge and has Kumagai and Oba's correction for a charge's images. A level (q/q′) is the Fermi level at which those charges' lowest forms tie. Unless they say otherwise, levels are counted from the same method's conduction edge in the perfect cell, with its atoms at rest, so a positive one is in the band. The valence edge is that cell's highest filled level, and a level under it means that the holes would rather be in the band. Two charges' forms may lie at different places, and what is calculated from both then includes the energy of that move. A site that has no such form, as one that traps nothing, has no value. Two sites that lead to one form count once. The methods share their sites, so they can agree on a difference that is only the sites' scatter. At 30 sites of ten such defects in three compositions, r²SCAN's search was repeated with up to twice the starts and other random shakes. Of their 55 forms, 51 kept their energy within 0.05 eV. The other four differed by 0.3 to 0.5 eV (20 to 35% of r²SCAN's mean gap), two each way, so a search can miss a lower form. In cells four times as large, relaxed again in r²SCAN at the lower cutoff and with no new search, 55 formation energies moved by 0.13 eV, and 39 levels by 0.12 (root mean squares; both about 9% of that gap). Those of charged added O, of two holes and of two trapped electrons moved by up to 0.5. One lone hole spread further there. At the same structures, 16 r²SCAN levels differed in VASP by 0.04 eV, and 47 formation energies by 0.08 (root mean squares; 3 and 6% of that gap). From each method's conduction edge, 27 two-electron levels of added O, and of N, F or Cl in an O's place, lay on average 0.60 eV higher in r²SCAN than in the RPA with G₀W₀'s edge, and 0.42 higher in HSE06 (20 and 14% of G₀W₀'s gap). DD-PBE0's and HISS's differed from the RPA's by 2 and 4% of it (root mean squares). No energy or level of this defect in an amorphous film was compared with a measurement, so those and their trends with composition are unchecked. We found no sound measured energy of a peroxide of In, Ga or Zn. In crystals, the enthalpies of making Li₂O₂, SrO₂ and BaO₂ from their metals' oxides and O₂ were compared with measured ones, at 298 K and with r²SCAN's harmonic modes. HSE06's were too high by 0.29 eV for each added O (a root mean square; 49% of their size), which misses our bar of 0.2 eV, DD-PBE0's by 49%, HISS's by 41% and r²SCAN's by 27%. HSE06's changes between metals were off by 17% of the measured changes, within our bar of 50%. In crystalline β-Ga₂O₃ a spin resonance is put down to a hole that traps itself on one O, though that is disputed. r²SCAN's search found none there, which is a miss. HSE06's direct relaxation was added after that, and so doesn't count, but traps one, with its level 0.14 eV (3% of the gap) over the valence edge. HSE06's gap of amorphous InGaZnO₄ is 21% under measured ones, and DD-PBE0's and HISS's are 8 to 9% over."], "members": [{"member": "In:Ga:Zn = 1:0:1, cooled at 10 K/ps", "note": "Over 6 of 7 sites, with a standard error of about 0.21.", "r²SCAN": 2.02, "HSE06": 2.31, "DD-PBE0": 2.9, "HISS": 3.22, "HSE06, relaxed": 2.36}, {"member": "In:Ga:Zn = 5:1:6, cooled at 10 K/ps", "note": "Over 7 of 7 sites, with a standard error of about 0.10.", "r²SCAN": 2.51, "HSE06": 2.81, "DD-PBE0": 3.47, "HISS": 3.66, "HSE06, relaxed": 2.85}, {"member": "In:Ga:Zn = 2:1:3, cooled at 10 K/ps", "note": "Over 7 of 7 sites, with a standard error of about 0.13.", "r²SCAN": 2.48, "HSE06": 2.82, "DD-PBE0": 3.51, "HISS": 3.73, "HSE06, relaxed": 2.86}, {"member": "In:Ga:Zn = 1:1:2, cooled at 30 K/ps", "note": "Over 8 of 8 sites, with a standard error of about 0.08.", "r²SCAN": 3.18, "HSE06": 3.61, "DD-PBE0": 4.48, "HISS": 4.57, "HSE06, relaxed": 3.66}, {"member": "In:Ga:Zn = 0:1:1, cooled at 10 K/ps", "note": "Over 8 of 8 sites, with a standard error of about 0.17.", "r²SCAN": 3.91, "HSE06": 4.42, "DD-PBE0": 5.51, "HISS": 5.35, "HSE06, relaxed": 4.43}], "agreement": {"margin": 0.3, "all methods": {"on_each_member's_sign": {"agree": 5, "disagree": 0}, "on_each_pair's_order": {"agree": 9, "disagree": 0, "too_close_to_tell": 1}}, "HSE06 against r²SCAN": {"on_each_member's_sign": {"agree": 5, "disagree": 0}, "on_each_pair's_order": {"agree": 9, "disagree": 0, "too_close_to_tell": 1}, "mean_difference": 0.374, "mean_absolute_difference_as_percent_of_the_mean_size": 13.3, "mean_absolute_difference_in_changes_between_members_as_percent_of_their_mean_size": 12.7}, "DD-PBE0 against r²SCAN": {"on_each_member's_sign": {"agree": 5, "disagree": 0}, "on_each_pair's_order": {"agree": 9, "disagree": 0, "too_close_to_tell": 1}, "mean_difference": 1.15, "mean_absolute_difference_as_percent_of_the_mean_size": 40.9, "mean_absolute_difference_in_changes_between_members_as_percent_of_their_mean_size": 39.7}, "HISS against r²SCAN": {"on_each_member's_sign": {"agree": 5, "disagree": 0}, "on_each_pair's_order": {"agree": 9, "disagree": 0, "too_close_to_tell": 1}, "mean_difference": 1.29, "mean_absolute_difference_as_percent_of_the_mean_size": 45.6, "mean_absolute_difference_in_changes_between_members_as_percent_of_their_mean_size": 17.2}, "HSE06, relaxed against r²SCAN": {"on_each_member's_sign": {"agree": 5, "disagree": 0}, "on_each_pair's_order": {"agree": 9, "disagree": 0, "too_close_to_tell": 1}, "mean_difference": 0.412, "mean_absolute_difference_as_percent_of_the_mean_size": 14.6, "mean_absolute_difference_in_changes_between_members_as_percent_of_their_mean_size": 11.2}}}, {"quantity": "the mean over sites of the formation energy at charge +1, in eV", "methods_and_checks": ["Plane-wave PAW DFT in our DFT code, in periodic amorphous cells of about 72 metal atoms that a learned potential quenched and r²SCAN relaxed. r²SCAN found the structures, and the hybrids are single points there. DD-PBE0 has 1/ε∞ of exact exchange, and HISS is a double range-separated hybrid. Each site is an O that was chosen for having the largest share of its cell's highest filled level in r²SCAN. \"HSE06, relaxed\" is no single point, but has each structure converged again in HSE06. At each charge DFT relaxed starting structures about the site. Where a first round of those gave a form of the wanted sort, with an even number of electrons, a learned potential proposed more. The lowest form of that sort was taken, which needn't be the lowest in the cell. Where hops were searched, it then settled, step by step, into any lower minimum that it reaches with its charge kept, either over less than 0.2 eV or, if that minimum is no hop away, by a way no higher than its lowest hop. The film wasn't annealed about it. No atom comes or goes, and charge 0 is the perfect film. At +2 two O are bonded, as a peroxide. The first starts lay within about 3.5 Å of the chosen O, and were followed wherever they relaxed to. At +1 one hole is trapped, within 4.2 Å of the chosen O, and may lie on other atoms. A single hole counts as trapped if two atoms have at least 0.45 of its spin in r²SCAN, by Hirshfeld's moments. r²SCAN tends to spread a hole, and to distort the film too little about it. It may find none where a hybrid would, and the hybrids' single points may bind one too weakly. That, or a missed form, would make the correlation energy U too low. So a hole was also relaxed in HSE06 directly, with the metals pushed back from one O near the defect, and the spin set there. It began from r²SCAN's lowest minimum, or from the form with no hole, and r²SCAN's starts may include its result. In \"HSE06, relaxed\", levels and comparisons between sites take the lower of the two forms, unless that hole went over 4.2 Å away. Where it's over 0.1 eV the lower, those comparisons leave out the other methods' values that involve this charge, as a film's means always do. They leave out those values in every method where HSE06's hole didn't stay at the defect, and r²SCAN's lies over 0.2 eV above one that spread or went elsewhere. A formation energy has the Fermi level at the same method's conduction edge and has Kumagai and Oba's correction for a charge's images. A level (q/q′) is the Fermi level at which those charges' lowest forms tie. Unless they say otherwise, levels are counted from the same method's conduction edge in the perfect cell, with its atoms at rest, so a positive one is in the band. The valence edge is that cell's highest filled level, and a level under it means that the holes would rather be in the band. Two charges' forms may lie at different places, and what is calculated from both then includes the energy of that move. A site that has no such form, as one that traps nothing, has no value. Two sites that lead to one form count once. The methods share their sites, so they can agree on a difference that is only the sites' scatter. At 30 sites of ten such defects in three compositions, r²SCAN's search was repeated with up to twice the starts and other random shakes. Of their 55 forms, 51 kept their energy within 0.05 eV. The other four differed by 0.3 to 0.5 eV (20 to 35% of r²SCAN's mean gap), two each way, so a search can miss a lower form. In cells four times as large, relaxed again in r²SCAN at the lower cutoff and with no new search, 55 formation energies moved by 0.13 eV, and 39 levels by 0.12 (root mean squares; both about 9% of that gap). Those of charged added O, of two holes and of two trapped electrons moved by up to 0.5. One lone hole spread further there. At the same structures, 16 r²SCAN levels differed in VASP by 0.04 eV, and 47 formation energies by 0.08 (root mean squares; 3 and 6% of that gap). From each method's conduction edge, 27 two-electron levels of added O, and of N, F or Cl in an O's place, lay on average 0.60 eV higher in r²SCAN than in the RPA with G₀W₀'s edge, and 0.42 higher in HSE06 (20 and 14% of G₀W₀'s gap). DD-PBE0's and HISS's differed from the RPA's by 2 and 4% of it (root mean squares). No energy or level of this defect in an amorphous film was compared with a measurement, so those and their trends with composition are unchecked. We found no sound measured energy of a peroxide of In, Ga or Zn. In crystals, the enthalpies of making Li₂O₂, SrO₂ and BaO₂ from their metals' oxides and O₂ were compared with measured ones, at 298 K and with r²SCAN's harmonic modes. HSE06's were too high by 0.29 eV for each added O (a root mean square; 49% of their size), which misses our bar of 0.2 eV, DD-PBE0's by 49%, HISS's by 41% and r²SCAN's by 27%. HSE06's changes between metals were off by 17% of the measured changes, within our bar of 50%. In crystalline β-Ga₂O₃ a spin resonance is put down to a hole that traps itself on one O, though that is disputed. r²SCAN's search found none there, which is a miss. HSE06's direct relaxation was added after that, and so doesn't count, but traps one, with its level 0.14 eV (3% of the gap) over the valence edge. HSE06's gap of amorphous InGaZnO₄ is 21% under measured ones, and DD-PBE0's and HISS's are 8 to 9% over."], "members": [{"member": "In:Ga:Zn = 1:0:1, cooled at 10 K/ps", "note": "Over 6 of 7 sites, with a standard error of about 0.05.", "HSE06, relaxed": 1.6}, {"member": "In:Ga:Zn = 5:1:6, cooled at 10 K/ps", "note": "Over 7 of 7 sites, with a standard error of about 0.07.", "HSE06, relaxed": 1.86}, {"member": "In:Ga:Zn = 2:1:3, cooled at 10 K/ps", "note": "Over 7 of 7 sites, with a standard error of about 0.06.", "HSE06, relaxed": 1.75}, {"member": "In:Ga:Zn = 1:1:2, cooled at 30 K/ps", "note": "Over 8 of 8 sites, with a standard error of about 0.05.", "HSE06, relaxed": 1.98}, {"member": "In:Ga:Zn = 0:1:1, cooled at 10 K/ps", "note": "Over 8 of 8 sites, with a standard error of about 0.10.", "HSE06, relaxed": 2.54}]}]}